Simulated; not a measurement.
{"formula": "LuBi2O4Cl", "space_group": "P4/mmm", "property": "relaxed structure and formation energy", "method": {"name": "r²SCAN", "program": "dft", "known_error": "On oxides and halides in our tests, it missed measured formation enthalpies by 0.07 eV per atom and volumes by 1% on average. Its competing phases and elements may have used any of our builds. Put on one zero, their energies agreed within 0.13 meV per atom in nine of ten, but about one magnetic run in fifty ended in another state."}, "notes": ["A learned potential took the relaxation's first steps, and DFT finished it. No distortion of lower symmetry was looked for, except any that an order of spins or orbitals brings, so the crystal may be unstable against one.", "The values with spin–orbit coupling rest on a further run, with no atom moved. All the others leave it out. In our tests on four compounds of Pb, formation energies lay 0.12 eV per atom below measured enthalpies on average without the coupling, and 0.03 below with it.", "The hull is built from a list of measured and predicted phases of these elements, in the same method. Most of those were relaxed by a learned potential and then loosely by DFT, which in a few left the potential's cell as it was.", "Without spin–orbit coupling, which lowers free atoms of Tl, Pb, Bi and Po, the cohesive energy is too high.", "Our list of phases has no other structure of this formula, so none was compared.", "The gap in r²SCAN is typically 20 to 30% too narrow, by our tests.", "With spin–orbit coupling a gap in r²SCAN is usually too narrow, so it needn't be nearer the real one than the gap without."], "structure": {"cell": {"a": 3.83, "c": 8.951}, "sites": [["Lu", "1a", 0, 0, 0], ["Bi", "2h", 0.5, 0.5, 0.2757], ["O", "4i", 0, 0.5, 0.1503], ["Cl", "1b", 0, 0, 0.5]], "relaxed_in": "r²SCAN", "before_relaxation": {"source": "a measured one from the Crystallography Open Database", "space_group": "P4/mmm", "cell": {"a": 3.823, "c": 8.856}, "sites": [["Lu", "1a", 0, 0, 0], ["Bi", "2h", 0.5, 0.5, 0.2807], ["O", "4i", 0, 0.5, 0.152], ["Cl", "1b", 0, 0, 0.5]]}}, "values": {"formation_energy_eV_per_atom": -2.21, "energy_above_hull_meV_per_atom": 0, "cohesive_energy_eV_per_atom": 4.9, "band_gap_eV": 1.83, "gap_is_direct": false, "least_direct_gap_eV": 2.1, "density_g_per_cm3": 8.76, "volume_Å3_per_atom": 16.41, "magnetic_order": "none", "formation_energy_with_spin_orbit_eV_per_atom": -2.099, "band_gap_with_spin_orbit_eV": 1.64, "least_direct_gap_with_spin_orbit_eV": 1.89, "dimensions_of_bonding": 3, "is_polar": false, "nearest_neighbours_Å": {"Bi–O": 2.22, "Lu–O": 2.34, "Bi–Cl": 3.37}, "neighbours": {"Lu": "8 O at 2.34 Å [LuO₈ cube]", "Bi": "4 O at 2.22 Å and 4 Cl at 3.37 Å", "O": "2 Bi at 2.22 Å and 2 Lu at 2.34 Å", "Cl": "8 Bi at 3.37 Å"}, "shortest_distances_of_other_pairs_Å": {"Lu–Bi": 3.66, "Lu–Lu": 3.83, "Bi–Bi": 3.83}, "lowest_mixture_of_other_formulas": [{"formula": "Bi4O5Cl2", "space_group": "P2_1", "share_of_atoms": 0.688, "formation_energy_eV_per_atom": -1.378, "structure_is_by_analogy": true}, {"formula": "Lu2O3", "space_group": "Ia-3", "share_of_atoms": 0.312, "formation_energy_eV_per_atom": -3.86, "structure_is_from": "the Materials Project"}], "energy_above_that_mixture_meV_per_atom": -56}, "measured": ["Measured at an unlisted temperature: a = 3.823 Å and c = 8.856 Å (Schmidt et al., Zeitschrift für anorganische und allgemeine Chemie 626, 125, 2000; COD 1526508). The relaxed volume is 1.4% larger. In the measured cell, the relaxed fractional coordinates put every atom within 0.05 Å of its measured place.", "Measured: volume 16.18 Å³/atom (diffraction)."], "notes_on_the_results": {"notes": ["Through its 8 O, Lu shares edges with 4 Lu and 8 Bi. Through its 4 O and 4 Cl, Bi shares faces with 5 Bi, edges with 4 Lu and 4 Bi, and corners with 8 Bi.", "The formation energy is relative to hcp Lu (ferromagnetic in r²SCAN, unlike the real metal; the moments lower that metal by about 25 meV per Lu atom), rhombohedral Bi, O₂ molecules and Cl₂ molecules.", "The relaxed crystal is itself among the listed phases, one from the Materials Project, and the Materials Project or the COD lists a sample in its space group.", "No moments survive from a start with parallel spins.", "The band gap is indirect, from M to Γ. The least direct gap lies at Γ."]}, "run_times": {"relaxation_and_ground_state": ["r²SCAN single point, 2 runs (8 atoms): 5 s (75 k-points) and 9 s (72 k-points, spin-polarised) on 4 vCPUs (AMD EPYC).", "r²SCAN relaxation, 2 runs (8 atoms): 10 s (72 k-points, 6 steps) and 10 s (294 k-points, 2 steps) on 4 vCPUs (AMD EPYC).", "r²SCAN single point with band energies, 2 runs (8 atoms, 72 k-points): 5 s (bands at 7 k-points) and 8 s (bands at 64 k-points) on 4 vCPUs (AMD EPYC).", "r²SCAN+SOC single point with band energies (8 atoms, 75 k-points, bands at 11 k-points): 13 s on 4 vCPUs (AMD EPYC).", "r²SCAN+SOC single point with band energies (8 atoms, 75 k-points, with a search for the band edges over many further k-points): 7 s on 16 vCPUs (AMD EPYC).", "Together these used 5.9 vCPU-minutes."]}}